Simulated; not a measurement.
{"series": "The residual resistivity of Pt2Si (space group I4/mmm) with defects, about 6 for each 100 of all the crystal's sites", "what_changes": "the defect", "about": "These values are gathered from the members' own records, and the series may have further members that aren't given here. A pair of members is compared in the methods that have both. The methods disagree on it if two put it in opposite orders, each by more than any stated margin, and it's otherwise too close to tell if one is within that margin. Signs are counted likewise. A percentage is null where the mean size is within the margin. Agreement between methods doesn't show that they're right.", "quantities": [{"quantity": "the residual resistivity, in µΩ·cm", "methods_and_checks": ["The Kubo–Greenwood formula on plane-wave DFT in VASP, with our own extrapolation from an added scattering rate η to none, in three random supercells of about 200 sites, with their atoms at rest after relaxations by a learned potential and then PBEsol. The cells' scatter leaves a value unsure by several per cent or more, in all the methods alike, so close members' order is unsure. We didn't calculate whether a crystal would hold so much disorder. We compared about 680 of our results with about 3 defects for each 100 sites, in PBEsol, with the dilute limit by another method and program, which they needn't match exactly. In hosts with ample carriers, about 530 defects with no spin gave a median of 0.99 times that limit, with four fifths between 0.78 and 1.22 times, and all between 0.3 and 2.5. Another 70 weak scatterers, whose limit is under 5 µΩ·cm, gave 0.8 to 2.3 times, and 34 that were run with spin 0.2 to 1.9. In semimetals and other hosts with few carriers, 46 gave 0.1 to 3.3 times. That leaves out the cases that we call unresolved and ten whose guests lay in another place, and no larger amount was compared. The functionals share these errors, so their spread is no bound on them. This method narrowly passed its lab check on crystals. r²SCAN (or PBEsol, for three with moments) was off by a factor of 1.32 on average, where our limit for passing is 1.35, against the measured residual resistivities of 21 crystals with 2 to 26% of vacancies or solutes. It gave 0.6 to 1.3 times the measured value, but 3.5 times for one nitride whose perfect crystal is unstable. It put in the right order all ten pairs that differ only in amount, and whose measured values differ by over 20%. None had interstitials or exchanged atoms, and none was of NiAl, TiN, Ru, Mo, Rh or Ir."], "members": [{"member": "Pt on sites of Si", "note": "Spin–orbit coupling, which these values lack, raised the resistivity of a lone defect of their sort by 32% in our other runs. Even the perfect crystal changed its shape by 4% as it relaxed, from the one that another functional gave, and so may no longer have the named structure. Pt2Si's cells with vacancies ended cubic, as did two of the three with Si on sites of Pt, and its other cells with defects didn't. We didn't test which shape is lower for each. With Si on sites of Pt, the two cubic cells' resistivity was 70% higher than the third's in PBEsol, though each has its own arrangement.", "r²SCAN": 110.0, "PBEsol": 113.0, "LDA": 112.0}, {"member": "Si on sites of Pt", "note": "In r²SCAN, PBEsol and LDA the cells differ so much that the value is over 15% unsure. Spin–orbit coupling, which these values lack, raised the resistivity of a lone defect of their sort by 16% in our other runs. Even the perfect crystal changed its shape by 4% as it relaxed, from the one that another functional gave, and so may no longer have the named structure. Pt2Si's cells with vacancies ended cubic, as did two of the three with Si on sites of Pt, and its other cells with defects didn't. We didn't test which shape is lower for each. With Si on sites of Pt, the two cubic cells' resistivity was 70% higher than the third's in PBEsol, though each has its own arrangement. In the relaxation up to 7 of a cell's atoms on sites moved by over 0.6 Å, so many of its defects may have changed their form, and the name says only how they began. A cell changed its shape by 4%, which a film's surroundings might not allow.", "r²SCAN": 70.3, "PBEsol": 70.3, "LDA": 70.3}, {"member": "vacancies on sites of Pt", "note": "Spin–orbit coupling, which these values lack, raised the resistivity of a lone defect of their sort by 38% in our other runs. Even the perfect crystal changed its shape by 4% as it relaxed, from the one that another functional gave, and so may no longer have the named structure. Pt2Si's cells with vacancies ended cubic, as did two of the three with Si on sites of Pt, and its other cells with defects didn't. We didn't test which shape is lower for each. With Si on sites of Pt, the two cubic cells' resistivity was 70% higher than the third's in PBEsol, though each has its own arrangement. A cell changed its shape by 4%, which a film's surroundings might not allow.", "r²SCAN": 47.9, "PBEsol": 47.7, "LDA": 47.3}, {"member": "vacancies on sites of Si", "note": "Spin–orbit coupling, which these values lack, raised the resistivity of a lone defect of their sort by 21% in our other runs. Even the perfect crystal changed its shape by 4% as it relaxed, from the one that another functional gave, and so may no longer have the named structure. Pt2Si's cells with vacancies ended cubic, as did two of the three with Si on sites of Pt, and its other cells with defects didn't. We didn't test which shape is lower for each. With Si on sites of Pt, the two cubic cells' resistivity was 70% higher than the third's in PBEsol, though each has its own arrangement. A cell changed its shape by 4%, which a film's surroundings might not allow.", "r²SCAN": 18.7, "PBEsol": 18.5, "LDA": 18.3}], "agreement": {"margin": 2.0, "all methods": {"on_each_member's_sign": {"agree": 4, "disagree": 0}, "on_each_pair's_order": {"agree": 6, "disagree": 0}}, "PBEsol against r²SCAN": {"on_each_member's_sign": {"agree": 4, "disagree": 0}, "on_each_pair's_order": {"agree": 6, "disagree": 0}, "mean_difference": 0.65, "mean_absolute_difference_as_percent_of_the_mean_size": 1.4, "mean_absolute_difference_in_changes_between_members_as_percent_of_their_mean_size": 3.3}, "LDA against r²SCAN": {"on_each_member's_sign": {"agree": 4, "disagree": 0}, "on_each_pair's_order": {"agree": 6, "disagree": 0}, "mean_difference": 0.25, "mean_absolute_difference_as_percent_of_the_mean_size": 1.2, "mean_absolute_difference_in_changes_between_members_as_percent_of_their_mean_size": 2.8}}}]}